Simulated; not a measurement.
{"formula": "Li2Si2O5", "space_group": "Ccc2", "property": "dielectric response", "method": {"name": "r²SCAN perturbation theory, at 0 K", "program": "dft", "known_error": "In our tests against measurements, in r²SCAN, electronic permittivities of main-group and closed-shell compounds were typically 4% too high (65 crystals), and static ones under 20 were 4% off (85, mostly measured at room temperature)."}, "notes": ["The indices and the reflectance, at normal incidence, hold well below the gap and above the vibrations, and the polarisability is by Clausius and Mossotti's relation. A single permittivity is a mean over directions, and the single index and the reflectance follow from the mean electronic permittivity. The principal indices are listed lowest first, and the birefringence is their spread.", "Tensors have x along a and y in the plane of a and b, and a Born tensor is that of the atom at its site's listed position, with a row for each direction of the field. An element's sites are numbered in the structure's order.", "The listed frequencies are harmonic, at Γ and transverse, with each degenerate set given once. Stability away from Γ wasn't calculated.", "The static permittivity is for a cell that keeps its shape, so it leaves out any part from a piezoelectric strain.", "The remaining notes are on the crystal's structure and ground state.", "The gap in r²SCAN is typically 20 to 30% too narrow, by our tests."], "structure": {"cell": {"a": 5.805, "b": 14.633, "c": 4.779}, "sites": [["Li", "8d", 0.1518, 0.0572, 0], ["Si", "8d", 0.1557, 0.3521, 0.5021], ["O", "4c", 0.25, 0.25, 0.5604], ["O", "8d", 0.0942, 0.3626, 0.1664], ["O", "8d", 0.169, 0.0713, 0.5972]], "relaxed_in": "r²SCAN", "starting_structure": "a measured one from the Crystallography Open Database"}, "values": {"static_permittivity": 4.93, "electronic_permittivity": 2.41, "ionic_permittivity": 2.52, "refractive_index": 1.55, "principal_refractive_indices": [1.548, 1.551, 1.56], "birefringence": 0.012, "reflectance_below_the_gap": 0.047, "electronic_polarisability_Å3_per_formula_unit": 7.75, "static_permittivity_tensor": [[4.78, 0, 0], [0, 4.69, 0], [0, 0, 5.32]], "electronic_permittivity_tensor": [[2.4, 0, 0], [0, 2.41, 0], [0, 0, 2.43]], "born_charges_e": [{"site": "Li", "mean": 1.04, "tensor": [[1.05, 0.03, 0], [0.03, 1.02, -0.03], [0.03, 0.01, 1.04]]}, {"site": "Si", "mean": 3.15, "tensor": [[3.05, -0.18, 0.26], [-0.04, 3.19, -0.04], [-0.2, 0.04, 3.21]]}, {"site": "O1", "mean": -1.73, "tensor": [[-1.32, 0.79, 0], [0.6, -2.79, 0], [0, 0, -1.09]]}, {"site": "O2", "mean": -1.71, "tensor": [[-1.78, -0.1, -0.59], [-0.1, -1.1, 0.07], [-0.63, 0.03, -2.24]]}, {"site": "O3", "mean": -1.61, "tensor": [[-1.66, -0.33, 0.11], [-0.36, -1.72, 0.12], [0.05, 0.09, -1.47]]}], "infrared_active_frequencies_cm-1": [137, 142, 156, 194, 237, 248, 265, 321, 328, 358, 360, 383, 392, 394, 400, 404, 416, 424, 439, 457, 470, 473, 476, 539, 548, 548, 558, 621, 759, 783, 932, 934, 959, 1016, 1042, 1108, 1130, 1175], "permittivity_that_each_adds": [0.0, 0.02, 0.0, 0.0, 0.0, 0.01, 0.02, 0.02, 0.02, 0.0, 0.06, 0.0, 0.02, 0.31, 0.07, 0.0, 0.0, 0.23, 0.0, 0.1, 0.29, 0.12, 0.41, 0.09, 0.0, 0.0, 0.03, 0.09, 0.05, 0.02, 0.0, 0.18, 0.02, 0.15, 0.08, 0.01, 0.0, 0.08], "other_optical_frequencies_cm-1": [131, 230, 287, 346, 402, 417, 452, 496, 570, 662, 769, 1013, 1037], "highest_polar_longitudinal_frequency_cm-1": 1265}, "measured": ["Measured: refractive index 1.55 (orthorhombic, at 589 nm, middle principal value).", "Measured: refractive index 1.558 (low-temperature form, at 589 nm, greatest principal value)."], "ground_state": {"method": "r²SCAN", "program": "dft", "energy_above_hull_meV_per_atom": 0, "magnetic_order": "none"}, "notes_on_the_results": {"notes": ["Of the 2.52 that the ions add to the mean permittivity, 0.41 comes from the vibration at 476 cm⁻¹ (kinetic energy 48% Li, 37% O and 15% Si), 0.31 from that at 394 cm⁻¹ (54% O and 42% Li) and 0.29 from that at 470 cm⁻¹ (45% O, 38% Si and 17% Li). The polar vibrations' mean frequency, weighted by what each adds and taken over inverse squares, is 498 cm⁻¹. That leaves out those under 360 cm⁻¹, which together add only 0.10.", "The lowest optical vibration's kinetic energy is 77% O and 17% Si, and the highest one's 80% O and 20% Si."]}, "run_times": {"this_property": ["r²SCAN DFPT Γ-point phonons, permittivity and Born charges with their ground state (18 atoms, 48 k-points, further k-points of its own for the field's response): 1.8 min on 4 vCPUs (Intel Xeon Platinum 8259CL)."]}}